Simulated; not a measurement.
{"formula": "CaNiFeO(PO4)2", "space_group": "Pnma", "property": "Bader charges", "method": {"name": "r²SCAN+U (U = 2.4 eV on Ni and 2.5 eV on Fe), with Bader's analysis of the density", "program": "our DFT code", "known_error": "In our tests on over 100 crystals, our DFT code's and VASP's mean charges of an element differed by 0.01 e in the median, and by about 0.3 e at most, in perchlorates, where our DFT code's match a calculation with all the electrons."}, "notes": ["Sites are numbered by element in the order of the structure's list, and are given only where an element's atoms differ by 0.05 e or more.", "A Bader charge is not an oxidation state: in a salt it's usually smaller, and in an alloy it also counts how the atoms share the space.", "Our own script averages the atoms' charges, and gives any maximum of the density on a bond between two like atoms of a non-metal or metalloid to those atoms.", "The remaining notes are on the crystal's structure and ground state.", "In our tests on oxides, the gap in r²SCAN with a U missed measured ones by 0.5 eV on average, and was about as often too wide as too narrow.", "r²SCAN+U can choose the wrong magnetic order, or give one to a crystal that really has none."], "caution": "The crystal's structure or ground state is in some doubt; see the notes after the results.", "values": {"mean_charges_e": {"Ca": 1.68, "Ni": 1.44, "Fe": 2.02, "P": 3.88, "O": -1.43}, "charges_of_unlike_sites_e": {"O1": -1.47, "O2": -0.97, "O3": -1.46, "O4": -1.45, "O5": -1.49, "O6": -1.52, "O7": -1.51}, "mean_basin_volumes_Å3": {"Ca": 12.2, "Ni": 8.8, "Fe": 7.2, "P": 2.8, "O": 14.5}}, "structure": {"cell": {"a": 13.875, "b": 6.52, "c": 7.273}, "sites": [["Ca", "4c", 0.2141, 0.25, 0.1205], ["Ni", "4a", 0, 0, 0], ["Fe", "4c", 0.1172, 0.25, 0.6572], ["P", "4c", 0.3055, 0.25, 0.6078], ["P", "4c", 0.4356, 0.25, 0.1438], ["O", "4c", 0.0026, 0.25, 0.5211], ["O", "4c", 0.0575, 0.25, 0.8687], ["O", "4c", 0.2221, 0.25, 0.4622], ["O", "4c", 0.2445, 0.25, 0.7878], ["O", "4c", 0.496, 0.25, 0.3218], ["O", "8d", 0.1343, 0.5563, 0.0953], ["O", "8d", 0.1331, 0.5643, 0.6409]], "relaxed_in": "r²SCAN+U (U = 2.4 eV on Ni and 2.5 eV on Fe)", "starting_structure": "a calculated one from the Materials Project"}, "ground_state": {"method": "r²SCAN+U", "program": "our DFT code", "energy_above_hull_meV_per_atom": 45, "magnetic_order": "ferrimagnetic", "kind_of_order_is_decided_in_this_method": false}, "notes_on_the_results": {"notes": ["The remaining notes are on the crystal's structure and ground state.", "The magnetic order is undecided, since the runs disagree on how the lowest states rank.", "In its magnetic order, a distortion shifts atoms by up to 0.03 Å, which is averaged out in the structure that is given."]}, "run_times": {"this_property": ["Our DFT code, r²SCAN+U single point with Bader charges (56 atoms, 64 k-points, spin-polarised): 3.4 min on 16 vCPUs (AMD EPYC)."]}}